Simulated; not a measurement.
{"formula": "CaCuP", "space_group": "P6_3/mmc", "property": "point defect", "of": {"defect": "Si on P's site"}, "method": {"name": "HSE06 supercell at one k-point, with the atoms held where r²SCAN left them after a search in PBEsol, and corrected for its size", "program": "VASP 6.6.1, with our DFT code for the band gap and the permittivities, and pydefect 0.10.1 for the correction", "known_error": "Only two deep acceptors' levels were checked, which were 0.06 and 0.13 eV deeper than measured; those tests had no host whose gap r²SCAN closes."}, "notes": ["Charges from +1 to −1 were calculated, in a supercell of 48 atoms whose images lie 10.5 Å apart. There, at one mean-value k-point, away from Γ, VASP relaxed six defect structures with PBEsol, and then, with r²SCAN, the best at each charge that the defect held. A relaxation stops, often at its first step in the second functional, once it is predicted to gain under 4 meV more in the first or 8 meV in the second, and that gain is counted. One that runs out of steps may have up to 50 meV left. The size correction (after Kumagai and Oba) uses a static permittivity of 16.1 to 19.3 by axis, from our DFT code's perturbation theory with r²SCAN. That functional gives this crystal next to no gap, so the permittivity is a rough one, from a coarse k-mesh that avoids the points of high symmetry, and with the response to a field in HSE06.", "Only the nearest neighbours are listed, so longer bonds may be left out."], "caution": "Some of these results are doubtful; see the notes after them.", "structure": {"cell": {"a": 4.01, "c": 7.895}, "sites": [["Ca", "2a", 0, 0, 0], ["Cu", "2c", "1/3", "2/3", 0.25], ["P", "2d", "1/3", "2/3", 0.75]], "relaxed_in": "r²SCAN", "starting_structure": "a calculated one from the Materials Project"}, "values": {"host_band_gap_eV": 0.41, "stable_charges": [0, -1], "further_charges_may_be_stable": true, "transition_levels": [{"charges": "0/-1", "above_valence_band_eV": null, "below_conduction_band_eV": null}]}, "ground_state": {"method": "r²SCAN", "program": "our DFT code", "energy_above_hull_meV_per_atom": 0, "magnetic_order": "none"}, "notes_on_the_results": {"notes": ["VASP then ran HSE06 on two of the defect's structures and on the perfect cell, with the atoms held. Those are the states that were stable in r²SCAN or might become so, and the hybrid hasn't tested any other charge. The valence-band top is the perfect cell's highest level, moved by r²SCAN's step from its k-point to the true top, and the gap of 0.4 eV is HSE06's by our DFT code.", "As the Fermi level rises through the gap, the defect's charge goes from 0 to −1. (0/−1) isn't settled: at a charge of 0, not every starting structure settled in the search for a distortion that traps its hole. It isn't known whether the defect can turn positive.", "Counting from the valence-band top, the study from r²SCAN's energies, in the same gap, has (0/−1) not settled.", "At a charge of −1, it has 3 Cu at 2.34 Å and 6 Ca at 3.03 Å, where P had 3 Cu at 2.32 Å and 6 Ca at 3.04 Å.", "These further numbers aren't settled. By HSE06's own states, at 0 and −1, (0/−1) lies 0.14 eV inside the valence band. The energy of so spread a hole depends on the cell. At its one k-point, the perfect crystal's highest filled level lies 0.62 eV below the valence-band top, and the hole gains up to 0.15 eV by exchange with itself.", "In r²SCAN the crystal's bands meet or nearly do, so its step to the valence-band top is rough.", "The remaining notes are on the crystal's structure and ground state.", "The ground state's bands, in r²SCAN, touch or overlap only slightly, and that functional can close a real gap."]}, "run_times": {"this_property": ["Our DFT code, r²SCAN single point (6 atoms, 108 k-points): 5 s on 4 vCPUs (AMD EPYC).", "Our DFT code, HSE06 single point with band energies (6 atoms, 196 k-points, bands at 2 k-points): 32 s on 16 vCPUs (AMD EPYC).", "Our DFT code, r²SCAN single point with band energies (6 atoms, 196 k-points, bands at 4 k-points): 7 s on 4 vCPUs (AMD EPYC).", "Our DFT code, r²SCAN DFPT permittivity and Born charges with their ground state (6 atoms, 108 k-points): 2.4 min on 4 vCPUs (AMD EPYC).", "Our DFT code, HSE06 DFPT permittivity and Born charges with their ground state (6 atoms, 108 k-points): 12 min on 16 vCPUs (AMD EPYC).", "Our DFT code, r²SCAN DFPT Γ-point phonons with their ground state (6 atoms, 108 k-points): 7.9 min on 4 vCPUs (AMD EPYC).", "pydefect, finite-size charge corrections, 6 runs: 2 to 3 s each on 4 vCPUs (AMD EPYC), summing to 15 s.", "Its runs, timed or not, include those on the perfect crystal, and the semilocal search for the defect's structures."]}}